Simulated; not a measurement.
{"formula": "C14H32I4P2Se2", "space_group": "P-1", "property": "spin–orbit splittings at the band edges", "method": {"name": "r²SCAN with spin–orbit coupling", "program": "dft", "known_error": "In our tests on 11 semiconductors with no atom heavier than tellurium, r²SCAN's split-off energies were typically 5% under the measured ones (in Carrier and Wei, arXiv:cond-mat/0403409), while its gaps are usually too narrow, and its spin splittings have had only one test against measurement (Sakano et al., arXiv:1205.3005)."}, "notes": ["The bands, and so the gap, were made self-consistent with spin–orbit coupling, with no atom moved.", "The crystal has an inversion, which with time reversal keeps every level twofold, so no band's spins are split.", "Coordinates of k are in the reciprocal axes of the conventional cell.", "The remaining notes are on the crystal's structure and ground state.", "In a crystal of molecules, the gap in r²SCAN+rVV10 was typically 35 to 45% narrower than by G₀W₀ in our tests."], "structure": {"cell": {"a": 7.75, "b": 9.34, "c": 9.34, "alpha": 105.73, "beta": 98.3, "gamma": 98.55}, "sites": [["C", "2i", 0.073, 0.0714, 0.0284], ["C", "2i", 0.1069, 0.4545, 0.1473], ["C", "2i", 0.1246, 0.9416, 0.3398], ["C", "2i", 0.2046, 0.1066, 0.3572], ["C", "2i", 0.2069, 0.3743, 0.2448], ["C", "2i", 0.2507, 0.4707, 0.411], ["C", "2i", 0.4021, 0.1256, 0.3502], ["H", "2i", 0.0189, 0.0779, 0.6659], ["H", "2i", 0.0156, 0.5224, 0.8145], ["H", "2i", 0.0579, 0.1466, 0.9581], ["H", "2i", 0.0743, 0.3905, 0.0272], ["H", "2i", 0.1291, 0.486, 0.4545], ["H", "2i", 0.1536, 0.8651, 0.2388], ["H", "2i", 0.1866, 0.912, 0.4378], ["H", "2i", 0.1928, 0.5622, 0.158], ["H", "2i", 0.2051, 0.0434, 0.0246], ["H", "2i", 0.1894, 0.1776, 0.4676], ["H", "2i", 0.3233, 0.5827, 0.4178], ["H", "2i", 0.3323, 0.4238, 0.485], ["H", "2i", 0.3298, 0.3545, 0.2038], ["H", "2i", 0.4234, 0.0531, 0.2436], ["H", "2i", 0.4645, 0.2424, 0.3644], ["H", "2i", 0.4701, 0.091, 0.4424], ["P", "2i", 0.0824, 0.1849, 0.2233], ["Se", "2i", 0.1798, 0.8128, 0.72], ["I", "2i", 0.3777, 0.7628, 0.9689], ["I", "2i", 0.3919, 0.2953, 0.7849]], "relaxed_in": "r²SCAN+rVV10", "starting_structure": "a measured one from the Crystallography Open Database"}, "values": {"r²SCAN_gap_without_the_coupling_eV": 2.04, "r²SCAN_gap_with_the_coupling_eV": 1.95, "valence_top_at": "zone-boundary point k = (0.5, −0.5, 0.5)", "conduction_bottom_at": "zone-boundary point k = (0.5, −0.5, 0)", "valence_spin_splitting_meV": 0, "valence_spin_splitting_coefficient_α_eV_Å": 0, "conduction_spin_splitting_meV": 0, "conduction_spin_splitting_coefficient_α_eV_Å": 0}, "ground_state": {"method": "r²SCAN+rVV10", "program": "dft", "energy_above_hull_meV_per_atom": 30, "magnetic_order": "none"}, "notes_on_the_results": {"notes": ["Without the coupling, neither edge is a threefold level that lies clear of the other bands, so no split-off energy is given."]}, "run_times": {"this_property": ["r²SCAN single point, 2 runs (54 atoms): 10 s (18 k-points) and 30 s (60 k-points) on 16 vCPUs (Intel Xeon).", "r²SCAN single point with band energies, 2 runs (54 atoms, 18 k-points): 35 s (bands at 55 k-points) and 41 s (bands at 78 k-points) on 16 vCPUs (Intel Xeon).", "r²SCAN+SOC single point with band energies (54 atoms, 18 k-points, with a search for the band edges over many further k-points): 2.5 min on 16 vCPUs (Intel Xeon).", "Together these used 71 vCPU-minutes."]}}